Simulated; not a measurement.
{"step": "CH3O* → HCHO* + H*", "face": "Ir(100)", "about": "Part of a network of reactions for the thermal atomic layer deposition of Ir on itself. The slab was cut from the crystal at rev-vdW-DF2's lattice (a = 3.859 Å), and is 7.7 Å thick, with its lowest 60% of atoms held. In rev-vdW-DF2 its surface energy is 22% above that of the lowest face that was tried, (111). In rev-vdW-DF2's tests of this slab with Cl, CO and an adatom, a finer k-mesh than the energies' moved an energy of adsorption by up to 0.009 eV (0.5%), a wider cell (where the site was the same) by 0.02 eV (0.9%), and more held layers by 0.06 eV (3.3%), where the percentages are of those energies' mean size. This face is as it was cut. A real clean Ir(100) takes on a denser, nearly hexagonal top layer, which many adsorbates undo, and which wasn't calculated.", "method": "Plane-wave PAW DFT in our DFT code. rev-vdW-DF2 made the structures and vibrations, from starts that learned potentials proposed, and r²SCAN+rVV10, optB88-vdW and RPBE are single points on those structures. optB88-vdW is close kin to rev-vdW-DF2, so their agreement shows little, and RPBE has no dispersion, so it binds large fragments too weakly. A star marks what is adsorbed. Each fragment is alone in its cell on a clean face, where a film that grows is crowded and rough. Energies are electronic, with no zero-point energy unless they say so. The slab is Ir80, with its lowest 48 atoms held, in a cell of 1.19 nm² by 25 Å, with a dipole correction. Its k-mesh is 2×2 shifted for structures and 3×3 shifted for energies, which are extrapolated from a Gaussian smearing of 0.2 eV. Each energy had a search for lower electronic states. rev-vdW-DF2's also tested for a magnet, and the other methods have spin only where it found one. Wavenumbers are with the slab held still, so by the reduced mass the stretch of a bond to one of its atoms is too low, by up to about half where that atom is much the lighter. Reactants and products are each at their lowest found, and apart, from runs that aren't among those timed here. Atoms count as bonded within 1.22 times the sum of their covalent radii plus 0.1 Å, and hollows of different stacking aren't told apart.", "search": "The learned potential PET-MAD began 18 scans and 40 guesses with the bonds half made, and refined the lowest, which it also tried at 24 other places. Another learned potential climbed from 32 copies of the lowest tops. DFT tried 3 of the lowest paths, and a lower one may exist. Moves between sites and conformers are taken to be faster than the step. One calculator jumped between all these structures, which is the likely cause of any warning on its trajectory's energy.", "known_errors": ["Against 15 barriers of small molecules on Ru, Rh, Ir and NiAl, derived from measurements (three are those of functionals that match molecular beams, one of them RPBE), the mean absolute error was 0.41 eV (46% of the mean size) in rev-vdW-DF2, 0.50 (55%) in r²SCAN+rVV10, 0.35 (39%) in optB88-vdW and 0.16 (18%) in RPBE. On average rev-vdW-DF2 put the 7 from the gas 0.56 eV (77%) too low, the 5 splittings on the surface 0.29 eV (31%) too low and the 3 recombinations 0.28 eV (22%) too high. In rev-vdW-DF2, 29 differences between them of over 0.2 eV (0.87 on average) were 58% off, and 86% had the right sign. So rev-vdW-DF2 missed our pass mark (0.2 eV and 25%, with differences under 50% off and 85% right in sign). RPBE met it. Trends between faces are barely tested. No measured case had a halogen, a precursor or a large ligand, or was on Mo or a silicide.", "A random 162 steps were searched again on PET-MAD alone, about three times as hard and from another seed. In rev-vdW-DF2 its top was over 0.1 eV lower (about 14% of a typical barrier) in 24, and that much higher in 11. Only 10 of the lower ones were converged saddles that lead to the products, and those were at most 0.5 eV lower.", "As a test of the program alone, VASP made r²SCAN+rVV10 single points on the same structures for 1099 steps of smaller fragments without spin. Its barriers differed from our DFT code's by a mean 0.004 eV (0.6% of their mean size), and by at most 0.03."], "outcome": "The top is a saddle that was converged on DFT's forces, with a negative curvature along its mode. DFT relaxations from its two sides gave the structures before and after it. Those could stop at 0.05 eV/Å, so either may be a shelf and no true minimum.", "top_above_the_reactants_eV": {"rev-vdW-DF2": 0.59, "r²SCAN+rVV10": 0.61, "optB88-vdW": 0.69, "RPBE": 0.61, "range": "0.10 eV, 16% of their mean size (0.10 eV without RPBE)"}, "reaction_energy_eV": {"rev-vdW-DF2": -0.38, "r²SCAN+rVV10": -0.54, "optB88-vdW": -0.21, "RPBE": -0.15, "range": "0.39 eV, 122% of their mean size (0.33 eV without RPBE)", "signs": "agree"}, "rates": {"about": "By transition-state theory, at kT/h over the highest in free energy of the top and the two sides, with no tunnelling, diffusion or count of equivalent paths. Where two fragments meet, a constant is per site, and is to be multiplied by both coverages. The adsorbate's atoms vibrate harmonically on a rigid slab, with imaginary modes and those under 50 cm⁻¹ raised to that, which understates the entropy of what is loosely bound.", "°C": [200, 300, 400], "forward": {"rev-vdW-DF2_zero_point_change_to_the_top_eV": -0.17, "rev-vdW-DF2_prefactor_over_the_top_at_300_°C_per_s": "4.5e+12", "log10_rate_constant_per_s": {"rev-vdW-DF2": [8.1, 8.9, 9.5], "r²SCAN+rVV10": [7.9, 8.8, 9.4], "optB88-vdW": [7.1, 8.1, 8.8], "RPBE": [7.9, 8.8, 9.4], "range": [1.0, 0.8, 0.7], "range_without_RPBE": [1.0, 0.8, 0.7]}}, "backward": {"rev-vdW-DF2_zero_point_change_to_the_top_eV": 0.06, "rev-vdW-DF2_prefactor_over_the_top_at_300_°C_per_s": "3.1e+13", "log10_rate_constant_per_s": {"rev-vdW-DF2": [2.4, 4.4, 5.8], "r²SCAN+rVV10": [0.5, 2.8, 4.5], "optB88-vdW": [3.2, 5.1, 6.3], "RPBE": [4.7, 6.3, 7.4], "range": [4.2, 3.5, 2.9], "range_without_RPBE": [2.7, 2.3, 1.8]}}}, "in_rev-vdW-DF2": {"apart": {"CH3O*": "O to 2 Ir", "HCHO*": "C to 2 Ir; H to 1 Ir; O to 2 Ir", "H*": "H to 2 Ir"}, "along_the_path": {"before": {"eV_against_the_top_on_the_structures_mesh": -0.14, "parting_C1–H2_Å": 1.14, "bonded": "O to 1 Ir"}, "top": {"eV_against_the_top_on_the_structures_mesh": 0.0, "parting_C1–H2_Å": 1.44, "bonded": "C to 1 Ir; H to 1 Ir; O to 1 Ir"}, "after": {"eV_against_the_top_on_the_structures_mesh": -0.56, "parting_C1–H2_Å": 2.38, "bonded": "C to 1 Ir; H to 2 Ir; O to 1 Ir"}}, "at_the_top": {"bonds_to_the_slab_Å": {"C1–Ir(s)": [2.38], "H2–Ir(s)": [1.73], "O5–Ir(s)": [2.0]}, "own_bonds_Å": {"C1–H3": 1.11, "C1–H4": 1.11, "C1–O5": 1.35}, "bader_charge_e": -0.31, "bader_charges_e": {"C1": 0.52, "H2": -0.01, "H3": 0.08, "H4": 0.08, "O5": -0.96}, "work_function_eV": {"clean": 5.81, "with_it": 5.45}, "d_band_centre_of_the_bonded_atoms_when_clean_eV": -2.02, "largest_move_of_a_slab_atom_Å": 0.1, "wavenumbers_cm-1": "692i 101 192 209 339 459 626 768 1045 1132 1171 1385 1697 2851 2931", "structure_Å": "C1 0.00 0.00 2.25; H2 -0.76 0.95 1.47; H3 -0.34 0.58 3.13; H4 -0.38 -1.04 2.30; O5 1.32 0.13 2.02; Ir(s) -0.99 -0.05 0.08; Ir(s) 1.82 -0.05 0.09"}}, "run_times": ["a search for a fragment's poses with the learned potential PET-MAD (85 atoms): 206 s on 16 vCPUs (AMD EPYC).", "a search for a step's saddles with the learned potential PET-MAD (85 atoms): 1,497 s on 16 vCPUs (Intel Xeon).", "rev-vdW-DF2 search for a saddle and its ends in our DFT code, with the learned potential PET-MAD choosing the steps (85 atoms): 947 s on 16 vCPUs (AMD EPYC).", "rev-vdW-DF2 relaxation of a slab in our DFT code (80 atoms): 58 s on 16 vCPUs (Intel Xeon).", "rev-vdW-DF2 single point on a slab in our DFT code, with a search for lower electronic states, 3 runs (80 to 85 atoms): 29 to 641 s each on 16 vCPUs (AMD EPYC).", "r²SCAN+rVV10 single point on a slab in our DFT code, with a search for lower electronic states, 2 runs (80 to 85 atoms): 193 to 322 s each on 16 vCPUs (AMD EPYC, Intel Xeon).", "optB88-vdW single point on a slab in our DFT code, with a search for lower electronic states, 2 runs (80 to 85 atoms): 49 to 84 s each on 16 vCPUs (AMD EPYC).", "RPBE single point on a slab in our DFT code, with a search for lower electronic states, 2 runs (80 to 85 atoms): 56 to 130 s each on 16 vCPUs (AMD EPYC, Intel Xeon).", "searches for saddles and their ends with a learned potential, and not DFT (85 atoms): 26 s on one shared H100.", "rev-vdW-DF2 force constants of an adsorbate by finite differences in our DFT code (85 atoms): 680 s on 16 vCPUs (AMD EPYC)."]}